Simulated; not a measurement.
{"title": "Si₂Cl₆(g) → SiCl₃* + SiCl₃*, at whichever two nearby dimer atoms give the lowest path (bare Ge and bare Ge) on Ge(001)-2×1", "sort": "dissociative adsorption", "process": "epitaxy on Ge from the vapour, or its doping, pretreatment or contamination", "equation": "Si₂Cl₆(g) → SiCl₃* + SiCl₃*", "surface": "Ge(001)-2×1: rows of dimers, eight to a cell. It is clean. The site is whichever two nearby dimer atoms give the lowest path (Ge and Ge), which are bare. In the equation, * marks a group on the surface.", "molecules": ["hexachlorodisilane"], "series": [{"series": "dissociative adsorption, as the reaction changes (crystal: Ge; face: (001)-2×1; cover of the other sites: none; at whichever two nearby dimer atoms give the lowest path (bare Ge and bare Ge))", "what_changes": "the reaction", "here": "Si₂Cl₆(g) → SiCl₃* + SiCl₃*"}, {"series": "dissociative adsorption, as the crystal changes (reaction: Si₂Cl₆(g) → SiCl₃* + SiCl₃*; face: (001)-2×1; cover of the other sites: none; site: whichever two nearby dimer atoms give the lowest path)", "what_changes": "the crystal", "here": "Ge, at whichever two nearby dimer atoms give the lowest path (bare Ge and bare Ge)"}], "method": {"slab": "The slab has 7 atomic layers, and was built at the bulk's r²SCAN+rVV10 lattice constants. Its lowest two layers are held, as is the underside's ending of H. The top's reconstruction and cover were chosen, and weren't tested against others. For this record DFT relaxed all but the 64 held atoms of the slab's 144 (Ge₁₁₂H₃₂), in a periodic cell of 16.00 by 16.00 Å at 90° (2.56 nm²) that is 25 Å high.", "dft": "Plane-wave PAW DFT in our DFT code, with a cutoff of 510 eV (around which the plane waves fade out), the single k-point (0.25, 0.25), Gaussian smearing of 0.02 eV and a dipole correction. Each gas is one molecule in a box, at the same cutoff. Structures were converged on r²SCAN+rVV10's own forces, to 0.03 eV/Å unless a doubt says otherwise, by our optimiser, in which a learned potential only chooses the next point. Each energy is then a single point with a search for lower electronic states, magnetic ones included. The values in HSE06-D3(BJ), rev-vdW-DF2 and RPBE are such single points on r²SCAN+rVV10's structures, and not those methods' own minima or saddles. RPBE has no dispersion term, so can put a state that dispersion binds, as it does a large adsorbed molecule, far too high.", "search": "Paths were searched with the potential PET-MAD (PET-MAD-S 1.6, learned from r²SCAN without spin), with D3(BJ) added. From 10 choices of reacting atoms it relaxed 240 poses with the bonds half made, tried to climb from 6 of them to saddles, and drove the bonds from 78 other starts, and found 0 paths. The choices were of these sorts: the two halves go to the two atoms of one dimer; the two halves go to neighbouring atoms of two dimers in one row; the two halves go to facing atoms of two dimer rows; the two halves go to opposite ends of two neighbouring dimers. A path, or another reaction altogether, may exist.", "zero_point_terms": "They are harmonic, from the vibrations of 16 atoms at and around the reacting bonds, with all the others held. Each is for r²SCAN+rVV10's own states, and needn't suit a method whose value is between others.", "warnings": "The optimiser's points go through the program's interface for dynamics, which can warn of a trajectory's energy whenever the search jumps to an unrelated structure. A real change of electronic state at a given structure shows against its single point, and is then listed as a doubt."}, "known_errors": ["This sort of step missed our check against measurements. Against 3 measured activation energies of hydrides' and HCl's sticking on Si(001) and Ge(001), with zero-point terms added and the lowest of our mechanisms for each, r²SCAN+rVV10 was off by 0.33 eV on average (98% of their mean size), and too low in each. On the same structures the error was 0.26 eV (77%) in HSE06-D3(BJ), 0.21 eV (62%) in rev-vdW-DF2, 0.19 eV (57%) in RPBE. An apparent activation energy of sticking is only a rough measure of the saddle's energy from the gas.", "In 94 random steps of this kind, a second search with two to four times the tries found a path more than 0.1 eV lower, or one with no barrier, in 6, where barriers averaged 1.0 eV. Six slower ones hadn't ended, and neither search can find a mechanism that wasn't among its routes.", "On our structures, mostly of non-metals, VASP's single points repeated 133 of r²SCAN+rVV10's barriers to 0.008 eV on average (1% of their mean size), and 159 reaction energies to 0.012 eV (1%). A finer k-mesh moved such values by under 0.01 eV on average (under 1%), and by 0.17 eV at most.", "Energies are electronic ones, extrapolated to no smearing, with no zero-point, thermal or entropy terms and no spin–orbit coupling. They hold for this slab and coverage, and the slab's size wasn't varied for this case."], "reacting_bonds": {"where_the_product's_search_began": "the two halves go to opposite ends of two neighbouring dimers", "bonds_to_form": ["Si145–Ge12", "Si146–Ge15"], "bonds_to_break": ["Si145–Si146"]}, "outcome": "No path for this step was found, so the barrier is unknown. One search ended thus: “The search with the potential found no path.” The surface after the step is the product that the potential put first, relaxed by DFT. The lowest product found is another.", "values": [{"quantity": "barrier", "definition": "No path was found.", "eV": null}, {"quantity": "reaction energy", "definition": "The energy of the surface after the step less that of the reactants apart. It's negative where the step releases energy.", "eV": {"r²SCAN+rVV10": -2.18, "HSE06-D3(BJ)": -2.5, "rev-vdW-DF2": -1.89, "RPBE": -0.74}, "agreement": "The slab's 3 methods with dispersion agree on the sign, and span 0.61 eV, or 28% of r²SCAN+rVV10's value. RPBE, without dispersion, has the same sign as r²SCAN+rVV10.", "zero_point_term_to_add_eV": {"r²SCAN+rVV10": 0.01}}, {"quantity": "reaction energy to the lowest product found", "definition": "The same equation's energy, to the lowest product of a separate search over sites and conformers, which a learned potential proposed and DFT relaxed. No path to that product was calculated. This case's series take this value. Its route or site, before it relaxed: the two halves go to the two atoms of one dimer. In it Ge11 is bonded to Si145, Ge23, Ge27 and Ge12; Ge12 is bonded to Si146, Ge24, Ge28 and Ge11; Si145 is bonded to Cl150, Cl152, Cl151 and Ge11; Si146 is bonded to Cl148, Cl149, Cl147 and Ge12.", "eV": {"r²SCAN+rVV10": -2.4, "HSE06-D3(BJ)": -2.75, "rev-vdW-DF2": -2.03, "RPBE": -0.78}, "agreement": "The slab's 3 methods with dispersion agree on the sign, and span 0.72 eV, or 30% of r²SCAN+rVV10's value. RPBE, without dispersion, has the same sign as r²SCAN+rVV10."}], "states": {"about": "All of these are r²SCAN+rVV10's, unless a key names another method. An atom's number is its place in the cell, and a bonded neighbour is any atom within about 1.3 times the sum of the covalent radii, which at a saddle can be a mere contact. Energies count from the surface before the step, with any arriving gas far away. Bader's charges are left out where their basins were doubtful, and on a slab with covalent bonds between like atoms, where their signs can mislead. Löwdin's are on another scale, and are too positive by the electrons that their orbitals miss, as their mean shows. A slab's gap and edges are those of the whole thin slab at its k-points, surface states and underside included, so they aren't the material's own. Those points omit Γ, so they can overstate even the slab's gap, and serve only to compare states. Where a molecule has no bound empty level, its LUMO is a state of its box. The dipole is the whole cell's, and is positive where its positive end is on top.", "in_order": [{"state": "the surface before the step", "is": "a minimum", "bonded_neighbours_Å": {"Ge12": "Ge24 2.53, Ge28 2.53, Ge11 2.53", "Ge15": "Ge27 2.53, Ge31 2.53, Ge16 2.53"}, "loewdin_charges_e": {"Ge12": -0.09, "Ge15": -0.09, "mean of all atoms": 0.03}, "gap_eV": {"r²SCAN+rVV10": 0.72, "HSE06-D3(BJ)": 1.07}, "band_edges_from_the_vacuum_eV": {"r²SCAN+rVV10": {"highest_filled": -5.14, "lowest_empty": -4.41}, "HSE06-D3(BJ)": {"highest_filled": -5.23, "lowest_empty": -4.15}}, "dipole_e_Å": -0.1}, {"state": "the arriving gas", "is": "a molecule of Si₂Cl₆", "lengths_Å": {"Si145–Si146": 2.33}, "bonded_neighbours_Å": {"Si145": "Cl150 2.03, Cl152 2.03, Cl151 2.03, Si146 2.33", "Si146": "Cl147 2.03, Cl148 2.03, Cl149 2.03, Si145 2.33"}, "loewdin_charges_e": {"Si145": 0.91, "Si146": 0.91, "mean of all atoms": 0.08}, "homo_lumo_gap_eV": {"r²SCAN+rVV10": 6.07, "HSE06-D3(BJ)": 6.81}}, {"state": "the surface after the step", "is": "a minimum", "energy_eV": -2.18, "lengths_Å": {"Si145–Ge12": 2.36, "Si146–Ge15": 2.37, "Si145–Si146": 5.98}, "bonded_neighbours_Å": {"Ge12": "Si145 2.36, Ge24 2.45, Ge28 2.48, Ge11 2.50", "Ge15": "Si146 2.37, Ge27 2.47, Ge31 2.47, Ge16 2.57", "Si145": "Cl151 2.04, Cl152 2.06, Cl150 2.06, Ge12 2.36", "Si146": "Cl147 2.05, Cl149 2.06, Cl148 2.07, Ge15 2.37"}, "loewdin_charges_e": {"Ge12": -0.06, "Ge15": -0.04, "Si145": 0.94, "Si146": 0.92, "mean of all atoms": 0.03}, "gap_eV": {"r²SCAN+rVV10": 0.61, "HSE06-D3(BJ)": 0.94}, "band_edges_from_the_vacuum_eV": {"r²SCAN+rVV10": {"highest_filled": -5.28, "lowest_empty": -4.67}, "HSE06-D3(BJ)": {"highest_filled": -5.4, "lowest_empty": -4.46}}, "dipole_e_Å": -0.44}]}, "structures": {"about": "Positions in Å of the reacting groups and the atoms that hold them, with the vacuum along +z. The slab is periodic in its plane, so two bonded atoms may be printed a cell apart. The minima and saddles are r²SCAN+rVV10's.", "the surface before the step": "Ge11 8.99 8.00 14.92; Ge12 11.38 8.00 15.75; Ge15 8.62 12.01 15.74; Ge16 11.01 12.00 14.91; Ge24 11.91 6.14 14.12; Ge27 8.09 10.13 14.13; Ge28 11.91 9.87 14.13; Ge31 8.09 13.87 14.12", "the surface after the step": "Ge11 8.84 7.95 14.94; Ge12 11.33 8.05 15.20; Ge15 8.97 11.98 15.33; Ge16 11.50 12.02 15.79; Ge24 11.95 5.99 14.02; Ge27 8.11 10.07 14.02; Ge28 11.92 10.19 14.11; Ge31 8.10 13.94 14.10; Si145 12.05 7.64 17.41; Si146 7.74 11.78 17.34; Cl147 8.40 13.10 18.76; Cl148 5.71 12.12 17.10; Cl149 7.93 9.87 18.10; Cl150 14.09 7.33 17.34; Cl151 11.68 9.13 18.74; Cl152 11.20 5.91 18.13"}, "run_times": ["relaxations with the learned potential PET-MAD and D3(BJ) (144 atoms): 27 s on 8 vCPUs (AMD EPYC).", "r²SCAN+rVV10 relaxation in our DFT code, with the learned potential PET-MAD choosing the steps, 7 runs (144 to 154 atoms): 69 to 1,751 s each on 16 vCPUs (AMD EPYC, Intel Xeon).", "r²SCAN+rVV10 single point in our DFT code, with a search for lower electronic states, 6 runs (144 to 152 atoms): 153 to 946 s each on 16 vCPUs (AMD EPYC, Intel Xeon).", "search for the step's paths with the learned potential PET-MAD and D3(BJ), 2 runs (152 atoms): 5,585 to 18,610 s each on 16 vCPUs (AMD EPYC).", "search for the lowest product with the learned potential PET-MAD and D3(BJ) (152 atoms): 552 s on 16 vCPUs (AMD EPYC).", "r²SCAN+rVV10 relaxation of a molecule in our DFT code, with the learned potential PET-MAD choosing the steps (8 atoms): 15 s on 8 vCPUs (AMD EPYC).", "r²SCAN+rVV10 single point of a molecule in our DFT code, with a search for lower electronic states (8 atoms): 18 s on 8 vCPUs (AMD EPYC).", "rev-vdW-DF2 single point in our DFT code, with a search for lower electronic states, 3 runs (144 to 152 atoms): 121 to 296 s each on 16 vCPUs (AMD EPYC, Intel Xeon).", "RPBE single point in our DFT code, with a search for lower electronic states, 3 runs (144 to 152 atoms): 123 to 285 s each on 16 vCPUs (AMD EPYC, Intel Xeon).", "a run of our DFT code that needed more memory (152 atoms): 701 s on 16 vCPUs (Intel Xeon).", "HSE06-D3(BJ) single point in our DFT code, with a search for lower electronic states, 2 runs (152 atoms): 39 to 48 s each on one H100.", "rev-vdW-DF2 single point of a molecule in our DFT code, with a search for lower electronic states (8 atoms): 18 s on 8 vCPUs (AMD EPYC).", "RPBE single point of a molecule in our DFT code, with a search for lower electronic states (8 atoms): 8 s on 8 vCPUs (AMD EPYC).", "HSE06-D3(BJ) single point of a molecule in our DFT code, with a search for lower electronic states (8 atoms): 22 s on 8 vCPUs (AMD EPYC).", "HSE06-D3(BJ) single point in our DFT code, with a search for lower electronic states (144 atoms): 33 s on one H200.", "r²SCAN+rVV10 force constants by finite differences in our DFT code, 2 runs (144 to 152 atoms): 1,192 to 2,665 s each on 16 vCPUs (AMD EPYC).", "r²SCAN+rVV10 force constants by finite differences in our DFT code (8 atoms): 120 s on 8 vCPUs (AMD EPYC)."]}